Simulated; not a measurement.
{"formula": "La5Pt5Au2", "space_group": "C2/m", "property": "orbital make-up of the electronic states", "method": {"name": "r²SCAN, with Löwdin's projections of the states", "program": "our DFT code", "known_error": "In our tests on 61 crystals, our DFT code and VASP agreed within 0.05 eV on a centre and 1 point on a share nine times in ten, but another choice of orbitals often changes a share by 10 to 60% of itself, and typically moves a centre by 0.1 eV, or by 0.3 for an early metal's d and 0.7 for a metal's p."}, "notes": ["Our DFT code projects the states on free atoms' orbitals, made orthogonal by Löwdin's method, and our own script averages over energy, so counts and shares are approximate.", "A shell's centre is the mean energy of the middle 80% of its filled states, over all its element's atoms, and its marks are the means around their 10% and 90% points. Its count includes its share of the bonds, so a formally empty shell has one too.", "Energies are from the Fermi level, and states are counted down to −12 eV, or −17 for La 5d. A shell may have gaps between its marks, so its centre is a mean and needn't be a level. Weight in a distant band can pull a mark far out, and the centre too.", "Densities of states are of both spins, and are converged to about 5%, except beside narrow peaks and in dips. Those at the Fermi level are averaged over about 0.1 eV, so beside a steep edge they take in its tail.", "The rest of the states lies in shells that aren't named, such as most elements' outer s, or in no orbital, as between the atoms. Most metals' empty p shells aren't projected on, so their neighbours' counts and shares take in part of that weight.", "The d shell of La is wide enough to take in part of the neighbours' states, so its weight in the filled states and at the Fermi level can be too high.", "The f shell of La is empty in the free atom, so its count is mixed in from other states, and its weight in the filled states and at the Fermi level depends much on the projection.", "These states are calculated without spin–orbit coupling, which would split Au 5d and Pt 5d."], "structure": {"cell": {"a": 15.59, "b": 4.13, "c": 11.407, "beta": 126.38}, "sites": [["La", "2a", 0, 0, 0], ["La", "4i", 0.1013, 0, 0.4224], ["La", "4i", 0.1916, 0, 0.8249], ["Pt", "2d", 0, 0.5, 0.5], ["Pt", "4i", 0.2836, 0, 0.3439], ["Pt", "4i", 0.4186, 0, 0.1183], ["Au", "4i", 0.3617, 0, 0.7474]], "relaxed_in": "r²SCAN", "starting_structure": "a calculated one from the Alexandria database"}, "values": {"filled_shells": {"La 5d": {"electrons_per_atom": 2.1, "centre_eV": -2.85, "lower_mark_eV": -5.4, "upper_mark_eV": -0.3}, "La 4f": {"electrons_per_atom": 0.2, "centre_eV": -2.53, "lower_mark_eV": -4.6, "upper_mark_eV": -0.3}, "Pt 5d": {"electrons_per_atom": 9.0, "centre_eV": -3.18, "lower_mark_eV": -4.6, "upper_mark_eV": -2.0}, "Au 5d": {"electrons_per_atom": 9.6, "centre_eV": -5.06, "lower_mark_eV": -5.8, "upper_mark_eV": -3.0}}, "states_at_the_fermi_level_per_eV_per_atom": 0.56, "mean_states_per_eV_per_atom_in_ranges_from_the_fermi_level": {"−1.5 to 0 eV": 0.37, "−0.3 to 0 eV": 0.6, "0 to 0.3 eV": 0.59, "0 to 1.5 eV": 0.78}, "shares_at_the_fermi_level_percent": {"La 5d": 55, "Pt 5d": 11, "La 4f": 6, "Au 5d": 2, "the rest": 26}, "states_at_the_fermi_level_per_eV_per_atom_of_its_element": {"La 5d": 0.75, "La 4f": 0.079, "Pt 5d": 0.16, "Au 5d": 0.064}}, "ground_state": {"method": "r²SCAN", "program": "our DFT code", "energy_above_hull_meV_per_atom": 46, "magnetic_order": "none"}, "notes_on_the_results": {"notes": ["Within 1.5 eV of the Fermi level the density of states, per eV and atom and averaged over about 0.1 eV, is highest (1.33) at the upper end of that range. Within 1.5 eV of the Fermi level it is lowest (0.18) at −0.90 eV."]}, "run_times": {"this_property": ["Our DFT code, r²SCAN single point with density of states (12 atoms, 9×9×9 k-mesh, 17×17×17 k-mesh for the density of states): 6.6 min on 16 vCPUs (Intel Xeon)."]}}